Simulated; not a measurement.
{"formula": "Sr2CaPN", "space_group": "P4/mmm", "property": "dielectric response", "method": {"name": "r²SCAN perturbation theory, at 0 K", "program": "dft", "known_error": "In our tests against measurements, in r²SCAN, electronic permittivities of main-group and closed-shell compounds were typically 4% too high (65 crystals)."}, "notes": ["In our tests on crystals that have gaps under 1.5 eV and no Pb or Bi, the electronic permittivity was up to 40% off.", "The indices and the reflectance, at normal incidence, hold well below the gap and above the vibrations, and the polarisability is by Clausius and Mossotti's relation. A single permittivity is a mean over directions, and the single index and the reflectance follow from the mean electronic permittivity. The principal indices are listed lowest first, and the birefringence is their spread.", "Tensors have x along a and y in the plane of a and b, and a Born tensor is that of the atom at its site's listed position, with a row for each direction of the field.", "The listed frequencies are harmonic, at Γ and transverse, with each degenerate set given once, and a negative one is imaginary. Stability away from Γ wasn't calculated."], "caution": "Some of these results are doubtful; see the notes after them.", "structure": {"cell": {"a": 5.053, "c": 4.723}, "sites": [["Sr", "2e", 0, 0.5, 0.5], ["Ca", "1a", 0, 0, 0], ["P", "1c", 0.5, 0.5, 0], ["N", "1b", 0, 0, 0.5]], "relaxed_in": "r²SCAN", "starting_structure": "a calculated one from the Alexandria database"}, "values": {"static_permittivity": null, "electronic_permittivity": 7.53, "ionic_permittivity": null, "refractive_index": 2.74, "principal_refractive_indices": [2.627, 2.801, 2.801], "birefringence": 0.175, "reflectance_below_the_gap": 0.217, "electronic_polarisability_Å3_per_formula_unit": 19.7, "static_permittivity_tensor": null, "electronic_permittivity_tensor": [[7.85, 0, 0], [0, 7.85, 0], [0, 0, 6.9]], "born_charges_e": [{"site": "Sr", "mean": 2.44, "tensor": [[2.61, 0, 0], [0, 2.46, 0], [0, 0, 2.24]]}, {"site": "Ca", "mean": 2.67, "tensor": [[2.61, 0, 0], [0, 2.61, 0], [0, 0, 2.79]]}, {"site": "P", "mean": -3.33, "tensor": [[-3.43, 0, 0], [0, -3.43, 0], [0, 0, -3.12]]}, {"site": "N", "mean": -4.22, "tensor": [[-4.25, 0, 0], [0, -4.25, 0], [0, 0, -4.15]]}], "infrared_active_frequencies_cm-1": [-23, 75, 117, 202, 225, 320, 323], "permittivity_that_each_adds": null, "other_optical_frequencies_cm-1": [65], "highest_polar_longitudinal_frequency_cm-1": 442}, "ground_state": {"method": "r²SCAN", "program": "dft", "energy_above_hull_meV_per_atom": 64, "magnetic_order": "none"}, "notes_on_the_results": {"notes": ["The least direct gap is only 0.66 eV in r²SCAN, whose gaps are usually too narrow, so the electronic permittivity and the figures that grow with it may be too large. In our tests r²SCAN's ε∞ was 7% above measurement in GaAs, but 29% in Cu₂O, whose band edge has d states.", "The static permittivity is too unsure to count as a result. A polar vibration, at 23i cm⁻¹, is too near zero to tell whether the crystal would distort, since for such a vibration a real frequency under 25 cm⁻¹ can't be told from an imaginary one. From the electrons and the real vibrations alone, the static permittivity would be 32.4 in the plane of a and b and 29.9 along c, with a mean of 31.6. That leaves out a polar vibration that came out imaginary or at zero, so a real crystal's value may be far higher for a field along that vibration's dipole.", "The lowest optical vibration's kinetic energy is 48% Ca and 48% P, and the highest one's 71% N and 29% Ca.", "The structure's symmetry forbids piezoelectricity.", "The remaining notes are on the crystal's structure and ground state.", "At its size, the gap in r²SCAN is typically 20 to 40% too narrow, by our tests, and can be under half the real one."]}, "run_times": {"this_property": ["r²SCAN DFPT Γ-point phonons, permittivity and Born charges with their ground state (5 atoms, 320 k-points, 1,100-point k-mesh for the density and further k-points of its own for the field's response): 36 s on 16 vCPUs (Intel Xeon).", "r²SCAN DFPT Γ-point phonons with their ground state (5 atoms, 1,296 k-points): 49 s on 16 vCPUs (Intel Xeon).", "Together these used 23 vCPU-minutes."]}}